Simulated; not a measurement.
{"step": "HCO* → CH* + O*", "face": "δ-Ni₂Si(100)", "about": "Part of a network of reactions for the thermal atomic layer deposition of Ni2Si on itself. The slab was cut from the crystal at rev-vdW-DF2's lattice (a = 5.016, b = 3.715, c = 7.040 Å), and is 6.9 Å thick, with its lowest 44% of atoms held and Ni outermost. In rev-vdW-DF2 it had the lowest surface energy, by only 1 to 3%, of 57 endings of 9 low-index faces that aren't polar, each in its smallest cell, at chemical potentials midway between those of the film's equilibria with its two neighbouring solids. In rev-vdW-DF2's tests of this slab with Cl, CO and an adatom, a finer k-mesh than the energies' moved an energy of adsorption by up to 0.007 eV (0.5%), a wider cell (where the site was the same) by 0.009 eV (0.7%), and more held layers by 0.07 eV (5.0%), where the percentages are of those energies' mean size. The film is taken to be this form of the crystal, though it may grow in another, or be amorphous.", "method": "Plane-wave PAW DFT in our DFT code. rev-vdW-DF2 made the structures and vibrations, from starts that learned potentials proposed, and r²SCAN+rVV10, optB88-vdW and RPBE are single points on those structures. optB88-vdW is close kin to rev-vdW-DF2, so their agreement shows little, and RPBE has no dispersion, so it binds large fragments too weakly. A star marks what is adsorbed. Each fragment is alone in its cell on a clean face, where a film that grows is crowded and rough. Energies are electronic, with no zero-point energy unless they say so. The slab is Ni48Si24, with its lowest 32 atoms held, in a cell of 1.05 nm² by 22.5 Å, with a dipole correction. Its k-mesh is 2×2 shifted for structures and 3×3 for energies, which are extrapolated from a Gaussian smearing of 0.2 eV. Each energy had a search for lower electronic states. rev-vdW-DF2's also tested for a magnet, and the other methods have spin only where it found one. Wavenumbers are with the slab held still, so by the reduced mass the stretch of a bond to one of its atoms is too low, by up to about half where that atom is much the lighter. Reactants and products are each at their lowest found, and apart, from runs that aren't among those timed here. Atoms count as bonded within 1.22 times the sum of their covalent radii plus 0.1 Å, and hollows of different stacking aren't told apart.", "search": "The learned potential PET-MAD began 18 scans and 40 guesses with the bonds half made, and refined the lowest, which it also tried at 24 other places. Another learned potential climbed from 32 copies of the lowest tops. DFT tried 3 of the lowest paths, and a lower one may exist. Moves between sites and conformers are taken to be faster than the step. One calculator jumped between all these structures, which is the likely cause of any warning on its trajectory's energy.", "known_errors": ["Against 15 barriers of small molecules on Ru, Rh, Ir and NiAl, derived from measurements (three are those of functionals that match molecular beams, one of them RPBE), the mean absolute error was 0.41 eV (46% of the mean size) in rev-vdW-DF2, 0.50 (55%) in r²SCAN+rVV10, 0.35 (39%) in optB88-vdW and 0.16 (18%) in RPBE. On average rev-vdW-DF2 put the 7 from the gas 0.56 eV (77%) too low, the 5 splittings on the surface 0.29 eV (31%) too low and the 3 recombinations 0.28 eV (22%) too high. In rev-vdW-DF2, 29 differences between them of over 0.2 eV (0.87 on average) were 58% off, and 86% had the right sign. So rev-vdW-DF2 missed our pass mark (0.2 eV and 25%, with differences under 50% off and 85% right in sign). RPBE met it. Trends between faces are barely tested. No measured case had a halogen, a precursor or a large ligand, or was on Mo or a silicide.", "A random 162 steps were searched again on PET-MAD alone, about three times as hard and from another seed. In rev-vdW-DF2 its top was over 0.1 eV lower (about 14% of a typical barrier) in 24, and that much higher in 11. Only 10 of the lower ones were converged saddles that lead to the products, and those were at most 0.5 eV lower.", "As a test of the program alone, VASP made r²SCAN+rVV10 single points on the same structures for 1099 steps of smaller fragments without spin. Its barriers differed from our DFT code's by a mean 0.004 eV (0.6% of their mean size), and by at most 0.03."], "outcome": "The top is a saddle that was converged on DFT's forces, with a negative curvature along its mode. DFT relaxations from its two sides gave the structures before and after it. Those could stop at 0.05 eV/Å, so either may be a shelf and no true minimum.", "top_above_the_reactants_eV": {"rev-vdW-DF2": 1.04, "r²SCAN+rVV10": 1.0, "optB88-vdW": 1.07, "RPBE": 1.2, "range": "0.20 eV, 19% of their mean size (0.07 eV without RPBE)"}, "reaction_energy_eV": {"rev-vdW-DF2": -0.14, "r²SCAN+rVV10": -0.25, "optB88-vdW": -0.17, "RPBE": 0.05, "range": "0.30 eV, 197% of their mean size (0.11 eV without RPBE)", "signs": "differ, but only by RPBE's"}, "rates": {"about": "By transition-state theory, at kT/h over the highest in free energy of the top and the two sides, with no tunnelling, diffusion or count of equivalent paths. Where two fragments meet, a constant is per site, and is to be multiplied by both coverages. The adsorbate's atoms vibrate harmonically on a rigid slab, with imaginary modes and those under 50 cm⁻¹ raised to that, which understates the entropy of what is loosely bound.", "°C": [200, 300, 400], "forward": {"rev-vdW-DF2_zero_point_change_to_the_top_eV": -0.06, "rev-vdW-DF2_prefactor_over_the_top_at_300_°C_per_s": "3.3e+12", "log10_rate_constant_per_s": {"rev-vdW-DF2": [2.1, 3.9, 5.3], "r²SCAN+rVV10": [2.5, 4.2, 5.5], "optB88-vdW": [1.7, 3.7, 5.0], "RPBE": [0.3, 2.5, 4.0], "range": [2.2, 1.7, 1.5], "range_without_RPBE": [0.8, 0.5, 0.5]}}, "backward": {"rev-vdW-DF2_zero_point_change_to_the_top_eV": -0.05, "rev-vdW-DF2_prefactor_over_the_top_at_300_°C_per_s": "8.4e+12", "log10_rate_constant_per_s": {"rev-vdW-DF2": [0.9, 3.0, 4.5], "r²SCAN+rVV10": [0.0, 2.3, 3.9], "optB88-vdW": [0.2, 2.4, 4.0], "RPBE": [1.1, 3.2, 4.7], "range": [1.1, 0.9, 0.8], "range_without_RPBE": [0.9, 0.7, 0.6]}}}, "in_rev-vdW-DF2": {"apart": {"HCO*": "C to 1 Ni; O to 1 Ni", "CH*": "C to 3 Ni and 1 Si", "O*": "O to 1 Ni and 1 Si"}, "along_the_path": {"before": {"eV_against_the_top_on_the_structures_mesh": -0.34, "parting_C1–O3_Å": 1.37, "bonded": "C to 2 Ni; O to 1 Ni and 1 Si"}, "top": {"eV_against_the_top_on_the_structures_mesh": 0.0, "parting_C1–O3_Å": 1.8, "bonded": "C to 2 Ni and 1 Si; O to 1 Ni and 1 Si"}, "after": {"eV_against_the_top_on_the_structures_mesh": -0.82, "parting_C1–O3_Å": 2.75, "bonded": "C to 3 Ni and 1 Si; O to 1 Ni and 1 Si"}}, "at_the_top": {"bonds_to_the_slab_Å": {"C1–Ni(s)": [1.93, 1.94], "C1–Si(s)": [2.1], "O3–Si(s)": [1.72], "O3–Ni(s)": [1.94]}, "own_bonds_Å": {"C1–H2": 1.1}, "bader_charge_e": -1.57, "bader_charges_e": {"C1": -0.52, "H2": 0.1, "O3": -1.15}, "work_function_eV": {"clean": 4.95, "with_it": 4.94}, "d_band_centre_of_the_bonded_atoms_when_clean_eV": -1.33, "largest_move_of_a_slab_atom_Å": 0.22, "wavenumbers_cm-1": "421i 233 330 408 495 535 669 985 2982", "structure_Å": "C1 0.00 0.00 0.82; H2 0.10 0.12 1.91; O3 -0.14 -1.79 0.89; Si(s) 0.93 1.10 -0.71; Ni(s) -1.28 1.22 0.06; Ni(s) 1.46 -1.04 0.08; Si(s) -0.30 -2.69 -0.58"}}, "run_times": ["a search for a fragment's poses with the learned potential PET-MAD (75 atoms): 236 s on 16 vCPUs (AMD EPYC).", "a search for a step's saddles with the learned potential PET-MAD (75 atoms): 583 s on 16 vCPUs (Intel Xeon).", "rev-vdW-DF2 search for a saddle and its ends in our DFT code, with the learned potential PET-MAD choosing the steps, 2 runs (75 atoms): 320 to 1,121 s each on 16 vCPUs (AMD EPYC, Intel Xeon).", "rev-vdW-DF2 relaxation of a slab in our DFT code (72 atoms): 23 s on 16 vCPUs (AMD EPYC).", "rev-vdW-DF2 single point on a slab in our DFT code, with a search for lower electronic states, 3 runs (72 to 75 atoms): 21 to 200 s each on 16 vCPUs (AMD EPYC).", "r²SCAN+rVV10 single point on a slab in our DFT code, with a search for lower electronic states, 2 runs (72 to 75 atoms): 89 to 336 s each on 16 vCPUs (AMD EPYC, Intel Xeon).", "optB88-vdW single point on a slab in our DFT code, with a search for lower electronic states, 2 runs (72 to 75 atoms): 32 to 41 s each on 16 vCPUs (AMD EPYC).", "RPBE single point on a slab in our DFT code, with a search for lower electronic states, 2 runs (72 to 75 atoms): 26 to 48 s each on 16 vCPUs (AMD EPYC).", "searches for saddles and their ends with a learned potential, and not DFT (75 atoms): 8 s on one shared H100.", "rev-vdW-DF2 force constants of an adsorbate by finite differences in our DFT code (75 atoms): 164 s on 16 vCPUs (AMD EPYC)."]}